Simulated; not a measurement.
{"formula": "BaCrO3", "space_group": "P6_3/mmc", "property": "optical response and colour of a metal", "method": {"name": "r²SCAN+U (U = 1 eV on Cr)", "program": "dft", "known_error": "In our tests on 21 metals, its reflectance near 633 nm missed the measured one by 4 percentage points in the median, but by 19 to 28 in copper, TiN and AuAl₂, and in an earlier test by 38 in VN."}, "notes": ["The spectrum is that of independent particles, without local fields or spin–orbit coupling. The free electrons' damping isn't calculated, but taken as 0.1 eV. The transitions between bands are smeared by 0.1 eV, and their lifetimes, which would smooth peaks and dips, are left out.", "A reflectance is a flat surface's at normal incidence, and the colour is that of its mirror reflection in daylight. They and ε are means over polarisations. The film is free-standing and has that mean ε, and the sunlight is AM1.5G. The sphere is far smaller than the wavelength, and a value for a range is a mean over photon energy. The dip is the lowest clear local minimum from 390 to 750 nm, and its place is only rough.", "These are the figures of the magnetic order that is given, and can change much with that order. The plasma energy and colour can be far off if the moments are false.", "The lowest plasmon is taken as the first energy at which ε₁ rises through zero with an ε₂ under 2, or under 5 if that zero is sharp.", "The remaining notes are on the crystal's structure and ground state.", "r²SCAN+U can choose the wrong magnetic order, or give one to a crystal that really has none."], "caution": "The crystal's structure or ground state is in some doubt; see the notes after the results.", "structure": {"cell": {"a": 5.658, "c": 9.267}, "sites": [["Ba", "2a", 0, 0, 0], ["Ba", "2c", "1/3", "2/3", 0.25], ["Cr", "4f", "1/3", "2/3", 0.6104], ["O", "6g", 0.5, 0, 0], ["O", "6h", 0.8126, 0.6252, 0.25]], "relaxed_in": "r²SCAN+U (U = 1 eV on Cr)", "starting_structure": "a calculated one from the Materials Project"}, "values": {"unscreened_plasma_energy_of_free_electrons_eV": 1.41, "least_unscreened_plasma_energy_over_polarisations_eV": 1.25, "polarisation_of_plasmon_and_onset": "along c", "lowest_plasmon_eV": null, "interband_onset_eV": null, "reflectance_percent": {"450 nm": 15, "550 nm": 12, "633 nm": 13, "650 nm": 12}, "permittivity_at_633_nm": {"ε1": 3.7, "ε2": 1.6}, "dip_in_reflectance": {"wavelength_nm": 700, "reflectance_percent": 10}, "interband_ε2": {"0.5 eV": 8.5, "0.75 eV": 5.3, "1 eV": 3.3, "1.25 eV": 2.0, "1.5 eV": 3.8, "2 eV": 1.6, "3 eV": 0.85, "5 eV": 5.1}, "colour_CIELAB": {"L*": 42, "a*": 2, "b*": -6, "C*": 7}, "sunlight_absorbed_by_an_opaque_piece_percent": 82, "daylight_through_a_10_nm_film_percent": 86, "width_of_hyperbolic_range_eV": 0.0, "absorption_of_a_small_sphere_in_water_um2_per_um3": {"400 to 700 nm": 4.8, "700 to 1350 nm": 9.0}, "mean_interband_ε2_from_800_to_2500_nm": 4.1}, "ground_state": {"method": "r²SCAN+U", "program": "dft", "energy_above_hull_meV_per_atom": 64, "magnetic_order": "ferromagnetic"}, "notes_on_the_results": {"notes": ["The free electrons' plasma energy is 1.41 eV (1.2 across c and 1.7 along c). The plasmon is given for light polarised along c, where the crystal conducts best. That polarisation's ε₁ first rises through zero at 0.87 eV, but with an ε₂ of 4.2 that is too damped to count as a plasmon. With such a loss a zero counts only if its width is under a fifth of its energy, and this one's width is 0.63 eV. That polarisation has no plasmon up to 24 eV.", "Up to 8 eV, the mean ε₂ of the transitions between bands has local peaks of 3.9 at 1.5 eV, 4.9 at 4.1 eV and 5.5 at 5.3 eV. For light polarised along c, the ε₂ of the transitions between bands is already over 1 at 0.3 eV, the lowest energy that is looked at, so no onset is given. But it falls under 1 higher up. Counting only energies below 5 eV, it stays there longest from 1.76 eV, and that stretch ends at 2.62 eV.", "Between 0.5 and 5 eV, a small sphere of it in water absorbs with its most prominent peak at 0.81 eV, where its cross-section for each volume is 14 μm² per μm³ and ε is −0.83 + 4.7i. By 5 eV that cross-section has risen further, to 26. The sphere's plasmon needs ε₁ near −3.5 and a small ε₂.", "The remaining notes are on the crystal's structure and ground state.", "The Cr ions lie on a symmetry axis and, by a rough count from the net moment, may have their d level partly filled. Uniform strains that split it led to no clearly lower state, but no run started from a Jahn–Teller distortion that alternates from ion to ion. So r²SCAN+U could have missed a gap that needs such a distortion, or an order of the orbitals or charges.", "The crystal comes out as a metal with its U, which suits insulators: a U favours moments, and an order of charges or orbitals that would open a gap can be missed."]}, "run_times": {"this_property": ["r²SCAN+U single point with independent-particle optics (20 atoms, 486 k-points, 213 bands, k·p interpolation between the k-points, spin-polarised): 92 s on 16 vCPUs (AMD EPYC)."]}}